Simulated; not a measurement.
{"formula": "WMo3Se8", "space_group": "P-6m2", "property": "point defect", "of": {"defect": "Mo vacancy", "site": ["Mo", "2h", "1/3", "2/3", 0.2502]}, "method": {"name": "HSE06 supercell at one k-point, with the atoms relaxed from where r²SCAN+rVV10 left them after a search in PBEsol, and corrected for its size, with r²SCAN+rVV10's changes of energy in a larger supercell of 228 atoms", "program": "VASP 6.6.1, with our DFT code for the band gap and the permittivities, and pydefect 0.10.1 for the correction", "known_error": "This sort of defect wasn't checked systematically, but donors' levels deeper than 0.1 eV were 0.3 eV from measured ones on average, and anion vacancies' 0.5 eV; those tests had no larger supercell and no relaxation in the hybrid."}, "caution": "Some of these results are doubtful; see the notes after them.", "structure": {"cell": {"a": 3.304, "c": 26.215}, "sites": [["W", "1a", 0, 0, 0], ["Mo", "1b", 0, 0, 0.5], ["Mo", "2h", "1/3", "2/3", 0.2502], ["Se", "2g", 0, 0, 0.187], ["Se", "2g", 0, 0, 0.3135], ["Se", "2h", "1/3", "2/3", 0.0635], ["Se", "2h", "1/3", "2/3", 0.4368]], "relaxed_in": "r²SCAN+rVV10", "starting_structure": "an ordered model of a disordered alloy, made by putting other elements into a structure from the Materials Project or the Crystallography Open Database and relaxing it with the learned potential PET-OMat"}, "values": {"stable_charges": null, "transition_levels": null}, "ground_state": {"method": "r²SCAN+rVV10", "program": "our DFT code", "energy_above_hull_meV_per_atom": 0, "magnetic_order": "none"}, "notes_on_the_results": {"notes": ["Charges from +2 to −4 were calculated, in a supercell of 108 atoms whose images lie 9.9 Å apart. There, at one mean-value k-point, away from Γ, VASP relaxed 78 defect structures with PBEsol, and then, with r²SCAN+rVV10, the best at each charge that the defect held. A relaxation stops, often at its first step in the second functional, once it is predicted to gain under 4 meV more in the first or 8 meV in the second, and that gain is counted. One that runs out of steps may have up to 50 meV left. The size correction (after Kumagai and Oba) uses a static permittivity taken as 6.7 to 15.9 by axis. In our DFT code's perturbation theory with r²SCAN a polar vibration is too near zero in frequency to fix the permittivity, and that vibration is taken as real and very soft. Each of two sites of Mo had its own search through the charges. The numbers here are for the site Mo2, on which the defect costs least in r²SCAN+rVV10, to within 0.1 eV, in mid-gap.", "VASP then relaxed the perfect cell and five of the defect's structures in HSE06, on the same lattice but without dispersion forces. The perfect cell's atoms moved by up to 0.02 Å, which gained 0.34 eV, and the defect's structures were given the same moves beforehand. The valence-band top is the perfect cell's highest level, moved by r²SCAN's step from its k-point to the true top. The gap of 1.42 eV is HSE06's by our DFT code on r²SCAN's structure, plus the 0.04 eV by which relaxing widened it at the cell's k-point. These values leave out spin–orbit coupling, which narrows the ground state's gap by 0.04 eV.", "With r²SCAN+rVV10, VASP also relaxed the states that are stable or nearly so in a larger supercell, of 228 atoms whose images lie 14.4 Å apart, and corrected them likewise. That changed their energies by +0.13 eV at 0, +0.17 eV at −1, +0.26 eV at −2 and +1.42 eV at −4. HSE06 wasn't run in that cell, and its energies at those charges are given the same changes.", "Its levels in HSE06 aren't settled, since not every run finished soundly.", "Counting from the valence-band top, the study from r²SCAN+rVV10's energies, in HSE06's gap of 1.38 eV on r²SCAN's structure, has (0/−1) at 0.40 eV; (−1/−2) at 0.92 eV; (−2/−4) unsettled at 1.12 eV. Not all of that study's levels are settled.", "These further numbers aren't settled. By HSE06's own states, at 0, −1 and −2, (0/−1) lies 0.43 eV above the valence-band top, and (−1/−2) lies 0.19 eV below the conduction-band bottom.", "At a charge of −4 the larger supercell changed the energy by far more than is usual, so the two cells may have relaxed to different structures, and the energies and levels there are less sure. An element's sites are numbered in the order in which the structure lists them.", "The remaining notes are on the crystal's structure and ground state.", "At its size, the gap in r²SCAN+rVV10 is typically 20 to 40% too narrow, by our tests, and can be under half the real one."]}, "run_times": {"this_property": ["Our DFT code, r²SCAN single point, 2 runs (12 atoms): 9 s (49 k-points) and 25 s (242 k-points) on 4 vCPUs (AMD EPYC).", "Our DFT code, r²SCAN single point with band energies, 3 runs (12 atoms): from 15 s (49 k-points, bands at 18 k-points) to 27 s (49 k-points, bands at 47 k-points) on 4 vCPUs (AMD EPYC), summing to 62 s.", "Our DFT code, HSE06 single point with band energies (12 atoms, 64 k-points, bands at 4 k-points): 95 s on 16 vCPUs (AMD EPYC).", "Our DFT code, r²SCAN DFPT Γ-point phonons, permittivity and Born charges with their ground state (12 atoms, 200 k-points, further k-points of its own for the field's response): 93 s on 16 vCPUs (AMD EPYC).", "pydefect, finite-size charge corrections, 78 runs: 2 to 5 s each on 4 vCPUs, summing to 3.4 min.", "Its runs, timed or not, include those on the perfect crystal, and the semilocal search for the defect's structures."]}}